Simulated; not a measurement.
{"formula": "Sr2CdGe2OS6", "space_group": "P-42_1m", "property": "an insulator's quasiparticle gap, as photoemission measures it", "method": {"name": "G₀W₀, starting from the crystal as relaxed in r²SCAN", "program": "dft", "settings": {"start": "HSE06"}, "as_run": ["G₀W₀ from HSE06, by the DFT code, on the structure that r²SCAN relaxed in the DFT code, with the screening's full dependence on frequency and without spin–orbit coupling or phonons."], "by_quantity": ["band gap, least direct gap: G₀W₀ from HSE06"], "in_general": "One step of many-body perturbation theory corrects a starting functional's band edges for screened exchange and correlation. Excitons, phonons and spin–orbit coupling, which usually lower absorption edges, are left out. Started from r²SCAN it averaged 0.1 eV above 24 simple solids' measured gaps, and started from HSE06 0.3, scattering by 0.2. From r²SCAN, shallow filled d levels left gaps too narrow, by 1.4 eV in CuCl and 0.5 in ZnO, probably partly because our basis is incomplete. The DFT code calculates the quasiparticle levels. Our own scripts extrapolate them in plane waves and k-points, interpolate the corrections onto the crystal's denser bands, and for heavy atoms may estimate spin–orbit coupling from its effect in r²SCAN."}, "notes": ["G₀W₀ from HSE06, by the DFT code, on the structure that r²SCAN relaxed in the DFT code, with the screening's full dependence on frequency and without spin–orbit coupling or phonons."], "structure": {"cell": {"a": 9.665, "c": 6.24}, "sites": [["Sr", "4e", 0.1558, 0.6558, 0.4875], ["Cd", "2a", 0, 0, 0], ["Ge", "4e", 0.3762, 0.8762, 0.0951], ["O", "2c", 0, 0.5, 0.788], ["S", "4e", 0.3664, 0.8664, 0.7507], ["S", "8f", 0.0623, 0.1848, 0.7345]], "relaxed_in": "r²SCAN", "starting_structure": "a measured one from the Crystallography Open Database"}, "values": {"band_gap_by_G₀W₀_from_HSE06_in_eV": 4.56, "least_direct_gap_by_G₀W₀_from_HSE06_in_eV": 4.61, "excess_of_the_least_direct_gap_over_the_band_gap_by_G₀W₀_from_HSE06_in_eV": 0.05}, "notes_on_the_results": {"notes": ["Band gap by G₀W₀: 4.56 eV, indirect, from A to Γ. The least direct gap is 4.61 eV, at Γ. Other k-points, in another valley or along a flat band, lie so near an edge in energy that whether the gap is direct is too close to tell. Taken at face value, the valence band is 0.01 eV lower at Z than at A. In r²SCAN the valence-band top is at Z, where G₀W₀'s band is too near its own top to tell which is higher.", "In HSE06, G₀W₀'s two edge states lie 3.58 eV apart. With bare exact exchange in place of HSE06's exchange and correlation they would lie 10.2 eV apart, so screening takes back 5.6 eV. The quasiparticles' weights Z are 0.79 at the top and 0.82 at the bottom.", "Convergence: 8 k-points, with the screening and the empty bands cut off at 100 eV, give an unconverged 4.58 eV. Extrapolating the mesh, from 4 and 8 points, changes that by −0.01 eV. Extrapolating the basis, by runs with harder PAW files and cutoffs of up to 260 eV on a coarser mesh, from r²SCAN, and by a remainder that is fitted to higher cutoffs in small cells, changes it by −0.01 eV. The numerical error is about ±0.05 eV, mostly from the basis."], "on_the_method": {"caveats": ["The numerical error is about ±0.05 eV, mostly from the basis."], "uncertainty_of_the_calculation": {"band gap": "0.05 eV"}}}, "run_times": {"this_calculation": ["G₀W₀@HSE06 quasiparticle energies with their ground state, 2 runs (24 atoms, 1,434 bands, 100 eV screening cutoff): 59 s (4 k-points) and 4.3 min (8 k-points) on 16 vCPUs.", "G₀W₀@r²SCAN quasiparticle energies with their ground state, 2 runs (24 atoms, 2 k-points): 33 s (1,434 bands, 100 eV screening cutoff) and 91 s (1,534 bands, 105 eV screening cutoff) on 4 vCPUs (AMD EPYC).", "G₀W₀@r²SCAN quasiparticle energies with their ground state (24 atoms, 2 k-points, 2,916 bands, 165 eV screening cutoff): 69 s on 16 vCPUs (AMD EPYC).", "G₀W₀@r²SCAN quasiparticle energies with their ground state (24 atoms, 2 k-points, 5,660 bands, 260 eV screening cutoff): 3.1 min on 60 vCPUs (AMD EPYC).", "r²SCAN single point with band energies (24 atoms, 16 k-points, bands at 2 k-points): 11 s on 4 vCPUs (AMD EPYC).", "r²SCAN+SOC single point with band energies (24 atoms, 16 k-points, with a search for the band edges over many further k-points): 32 s on 16 vCPUs (AMD EPYC).", "Together these used 5.1 vCPU-hours."]}}